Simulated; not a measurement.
{"material": "amorphous Ge₀.₉Si₀.₁O₂ on Ge", "family": "amorphous insulators on silicon, germanium and other cubic channels", "design": {"channel": "Ge", "host": "Ge", "guest": "Si", "share": 0.1, "nitrogen": 0}, "what": "band alignment of amorphous Ge₀.₉Si₀.₁O₂ and Ge(001), as the mean of 10 stacks", "method": "A stack is periodic, with two abrupt interfaces on Ge(001), and has no native oxide, interlayer, hydrogen or fixed charge. The insulator has just enough extra anions to take the electrons of the faces' cut bonds. The insulator was melted and quenched between the faces by the learned potential PET-MAD, with every mass set to 25 u, under restraints that keep the channel whole, its back bonds free of anions, the anions apart and the film unpolarised. Then r²SCAN relaxed it for up to about eight steps at one k-point, with the channel's inner planes held, and lined up the two sides by the potentials at their atoms. The insulator's edges are medians over 6 cells of the glass alone, which PET-MAD quenched and r²SCAN relaxed. They are from PBE0 with 1/ε∞ of exact exchange, in one snapshot of PET-MAD's zero-point and 300 K vibrations. The channel's edges are HSE06's at r²SCAN's lattice, with the valence edge raised as spin–orbit coupling raises r²SCAN's. The code is our DFT code, but for the channel's lattice and spin–orbit shift and the glass's ε∞, which are VASP's. The optical permittivity is from r²SCAN in VASP.", "check_against_measurements": {"summary": "This method failed its check, against internal photoemission from one group on 12 channels and photoemission from seven groups on silicon. Between channels, a change in the insulator's conduction edge over the channel's valence edge was 0.68 eV off (root mean square), where 0.5 was allowed and predicting no change gives 0.70. A change of insulator was 0.69 eV off for electrons, against 0.64, and 0.87 for holes, against 0.92. Without silica, both were about twice as far off as predicting no change. Against internal photoemission, the conduction edges of insulators other than silica lay 0.5 eV too low on silicon, on average, and 0.5 eV too high on germanium. Barriers for holes were 0.7 eV too high on average, and Al₂O₃'s and HfO₂'s on silicon 0.9 to 2.3 eV too high. Nine of the alloy channels weren't compared, SiGe among them. The channel's gap, which the barrier for electrons subtracts, is unchecked, as are the density, the permittivity and the bonds.", "properties": {}}, "caveats": ["The potential feels no long-range field, and it sets where the ions near the interface end up, and so the interface's dipole. Melting eight pairs again in r²SCAN moved their mean barriers by up to 0.7 eV, and the standard errors leave that out.", "A stack has a gap if r²SCAN gives it over 0.3 eV at its one k-point. The others are averaged in, and the mean is unsound if they are the majority.", "By our own rule, a cell is partly crystallised if its cations' strongest Bragg peak is over half a perfect crystal's. Glassy ones have 0.15 to 0.4 of it, and some lie between.", "The hybrid's gaps of these glasses can miss those of real films by about 2 eV either way. Silica's is 9.9 eV against a measured 8.9 (Afanas'ev and Stesmans, 2000)."], "percent_of_stacks_with_a_gap": 50.0, "channel_gap_ev": 0.618, "values": {"electron_barrier_ev": 1.56, "hole_barrier_ev": 5.084, "insulator_gap_ev": 7.262, "density_g_cm3": 3.483, "optical_permittivity": 2.513}, "standard_errors_of_sampling": {"electron_barrier_ev": 0.187, "hole_barrier_ev": 0.19, "insulator_gap_ev": 0.094, "density_g_cm3": 0.043, "optical_permittivity": 0.023}, "standard_deviation_between_stacks_ev": 0.575, "with_the_glass_edges_from": {"r2scan": {"electron_barrier_ev": 0.447, "hole_barrier_ev": 2.992}, "hse06": {"electron_barrier_ev": 0.822, "hole_barrier_ev": 3.852}, "dielectric_dependent_pbe0_at_rest": {"electron_barrier_ev": 1.719, "hole_barrier_ev": 5.249}}, "partly_crystallised_but_counted_with_the_rest": {"stacks": "0 of 10", "cells_of_the_glass": "0 of 6"}, "definitions": "The barrier for holes is the channel's valence edge less the insulator's, and that for electrons is the insulator's conduction edge less the channel's. By our own rule, the glass's valence edge passes over one filled level for every 20 anions, which in oxides usually puts it 0.2 to 0.7 eV under the highest, and with nitrogen can put it further. Its conduction edge passes over up to as many empty levels that are spread over fewer than ten atoms.", "run_times": ["r²SCAN and HSE06 on the channel's crystal in our DFT code (8 atoms): 44 s on 16 vCPUs (Intel Xeon).", "melt, quench and vibrations of the glass with PET-MAD, 6 runs (114 atoms): 1,705 to 5,040 s each on 4 vCPUs (AMD EPYC, Intel Xeon).", "r²SCAN relaxation of the glass in our DFT code, 6 runs (114 atoms): 172 to 354 s each on 16 vCPUs (AMD EPYC, Intel Xeon).", "levels of the glass in our DFT code, once with HSE06 and twice with dielectric-dependent PBE0, 6 runs (114 atoms): 438 to 730 s each on 16 vCPUs (AMD EPYC, Intel Xeon).", "melt and quench of the insulator on the channel with PET-MAD, 10 runs (245 atoms): 631 to 1,643 s each on 16 vCPUs (AMD EPYC, Intel Xeon).", "r²SCAN relaxation of the stack in our DFT code, 10 runs (245 atoms): 333 to 1,395 s each on 16 vCPUs (AMD EPYC, Intel Xeon)."]}